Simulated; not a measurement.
{"material": "amorphous SiO₂/largely crystalline HfO₂ with an oxide layer of 50% Lu and 50% Ti", "family": "dipole layers between amorphous silica and largely crystalline hafnia", "design": {"dopant": "Lu", "codopant": "Ti", "share": 50}, "added_cations_1e14_per_cm2": {"Lu": 3.63, "Ti": 3.63}, "method": "Learned potentials made this structure. NEP89 quenched the two films, and PET-MAD relaxed them, and then, with every mass set to 25 u, melted the middle of the stack at 5000 K, held it at 3200 K for 4.5 ps, cooled it to 1400 K in 9 ps and then to 100 K, and relaxed it. r²SCAN at 500 eV (PAW, Γ point, dipole correction) then relaxed it for up to 12 steps, towards 0.12 eV/Å. Atoms tagged 0 stayed where the potentials put them, and those tagged 2 moved as one body. The undoped stacks' and crystalline oxides' values were calculated beforehand in the DFT code, with the same PAW files. A threshold shift is the vacuum step of a blank, which is the same stack with a layer of HfO₂, less this stack's.", "check_against_measurements": "This method missed its check: for six elements, differences between mean shifts were 0.32 V off, where 0.25 was allowed and predicting no change gives 0.44. That supports a large change's direction, and not its size. The other quantities are unchecked. No measured shift was compared for Lu. Measured with Ti alone, in other stacks: about +0.25 V for 1 nm of its oxide (Maeng et al., Applied Physics Letters 96, 082905, 2010).", "limits": "There is no silicon channel, gate metal or fixed charge, and the layer was put at the interface by hand. The potentials have no explicit long-range electrostatics. PET-MAD's energies favour large dipoles more than r²SCAN's do, so it probably exaggerates differences between layers. The slab's free faces can set its gap. The melt's height is fixed by an assumed volume for each oxide, which the added thickness mostly repeats.", "note": "This is one small glass. Its step scatters from glass to glass by 0.6 to 1.2 V, depending on the layer, so only the mean of many is a prediction. A state's shares are as the DFT code divides it among the atoms, and another division would give other shares.", "zero_of_the_shifts": "The blank only adds HfO₂ to HfO₂, which should shift nothing, yet its vacuum step lies 0.26 ± 0.05 V from that of the stack with no layer, for an unknown cause. So the zero of these shifts is unsure by about that much, and those from the blank were mostly more negative than the measured ones. This layer's mean shift is negative from the blank and positive from the stack with no layer, so the calculation doesn't show which way it moves a threshold.", "threshold_shift_of_all_cells_V": {"mean": -0.128, "standard_error": 0.069, "cells": 127, "mean_from_the_stack_with_no_layer": 0.135}, "r2SCAN": {"vacuum_step_hafnia_less_silica_eV": -1.82, "slab_gap_eV": 3.327, "highest_filled_state_shares": {"Si": 0.0, "O": 0.94, "Hf": 0.06, "Lu": 0.0, "Ti": 0.0}, "lowest_empty_state_shares": {"Si": 0.0, "O": 0.48, "Hf": 0.51, "Lu": 0.0, "Ti": 0.01}, "threshold_shift_V": 0.66, "largest_force_left_eV_per_angstrom": 0.178, "dopants": {"Lu": {"effective_coordination_number": 5.57, "oxygen_bond_angstrom": 2.227, "share_of_its_oxygens_on_Si": 0.39, "share_of_its_oxygens_on_Hf": 0.56}, "Ti": {"effective_coordination_number": 4.14, "oxygen_bond_angstrom": 1.842, "share_of_its_oxygens_on_Si": 0.25, "share_of_its_oxygens_on_Hf": 0.62}}, "Si_O_Si_bridges": 41, "oxygens_on_one_Si": 14, "O_O_bonds": 0}, "structure_from_the_learned_potentials": {"cell_angstrom": [10.5, 10.5, 29.0], "elements": "Si Si O O Si O Si O Si Si O O O O O O Si O O Si O O Si O O O O O Si O O O O Si O O Si Si O O Si O Si Si O O Si Si O O O O O O Si O O O O O O O Si O O Si O Si Si O O Si O O O O O O Hf O Hf O O O Hf O O O O O O O Hf O O Hf O O O Hf O Hf Hf Hf Hf O Hf O Hf Hf O Hf O O O O O Hf O O Hf Hf O O Hf Hf O O O O O O O O O Hf Hf O O O Hf O Hf Hf O Lu O Lu O O O O Lu Ti Lu O O Ti O Ti O Ti O O O O", "tags": "0101000011100001110111100100111111100110000111000101011000111001111011102221111221112111112212221111212212212112212121122121211112111222112111121111111111111111111111", "positions_angstrom": [[4.026, 0.804, 5.977], [8.738, 4.656, 10.304], [7.85, 9.579, 5.131], [5.486, 3.885, 14.634], [6.425, 9.243, 5.888], [7.815, 1.216, 8.345], [9.622, 6.257, 5.806], [5.628, 2.714, 8.624], [4.975, 7.916, 10.894], [2.778, 2.489, 10.631], [1.688, 5.754, 11.587], [0.784, 2.546, 5.286], [5.471, 4.987, 5.337], [0.204, 5.222, 5.106], [9.85, 6.064, 7.425], [5.598, 5.12, 9.583], [6.954, 2.122, 9.382], [1.913, 9.731, 9.144], [6.724, 6.075, 7.398], [6.601, 6.249, 9.012], [10.212, 4.571, 9.579], [3.512, 3.783, 9.98], [1.822, 4.449, 12.596], [9.876, 7.841, 5.459], [8.093, 5.905, 5.296], [6.008, 7.585, 9.677], [2.8, 4.302, 5.225], [1.184, 4.244, 7.299], [3.932, 4.356, 14.697], [6.395, 1.209, 10.577], [1.635, 6.214, 8.927], [2.049, 1.797, 9.355], [4.858, 9.536, 10.902], [4.691, 3.999, 8.909], [8.056, 5.94, 9.598], [3.598, 0.368, 7.51], [8.024, 10.09, 8.254], [2.072, 6.765, 10.369], [3.33, 4.388, 13.182], [4.524, 2.376, 5.821], [1.084, 0.961, 5.589], [5.212, 10.276, 5.504], [9.383, 9.387, 5.701], [8.767, 9.427, 11.084], [0.699, 4.898, 13.673], [1.851, 10.241, 11.763], [1.238, 4.073, 5.687], [2.177, 0.593, 8.299], [4.113, 4.438, 7.478], [5.311, 7.251, 12.339], [6.049, 7.687, 5.49], [3.555, 7.293, 10.369], [2.629, 0.649, 5.108], [7.913, 9.463, 9.716], [5.183, 0.534, 11.418], [6.734, 9.429, 7.491], [9.28, 9.691, 7.306], [1.032, 0.646, 7.177], [7.898, 3.297, 9.971], [1.691, 3.104, 11.678], [1.028, 7.944, 10.818], [10.432, 10.447, 5.008], [4.257, 4.004, 5.92], [2.1, 10.174, 15.578], [8.776, 4.947, 11.898], [8.526, 6.297, 18.606], [10.132, 10.126, 10.518], [0.467, 5.274, 8.319], [1.124, 9.564, 10.533], [8.88, 7.962, 11.668], [8.566, 1.83, 19.74], [6.55, 6.152, 5.804], [5.689, 9.781, 23.181], [8.155, 8.362, 21.838], [3.14, 9.905, 23.294], [5.987, 3.718, 17.96], [6.626, 8.401, 17.279], [0.449, 1.345, 21.314], [2.808, 6.7, 17.405], [0.162, 9.932, 23.337], [9.991, 1.358, 22.984], [9.562, 7.292, 19.281], [0.437, 8.282, 21.281], [3.291, 4.737, 17.925], [9.758, 4.696, 22.851], [8.57, 6.497, 16.984], [1.783, 10.101, 19.627], [4.003, 8.124, 16.311], [6.335, 6.442, 14.735], [0.353, 4.659, 21.183], [3.251, 6.562, 23.221], [8.179, 4.51, 21.667], [5.17, 9.799, 16.543], [0.755, 3.021, 23.13], [8.624, 6.388, 23.312], [6.911, 9.966, 21.611], [8.566, 2.032, 17.064], [5.677, 0.452, 12.951], [5.582, 4.997, 21.15], [5.761, 8.135, 19.076], [5.719, 1.306, 21.375], [0.603, 8.453, 18.946], [4.394, 8.244, 22.732], [2.084, 3.017, 21.605], [4.63, 7.481, 14.318], [2.907, 8.271, 21.318], [1.796, 9.968, 21.687], [1.202, 8.135, 17.075], [4.446, 1.058, 22.985], [8.215, 0.452, 18.361], [1.878, 6.93, 19.333], [9.816, 8.037, 22.889], [0.564, 6.448, 23.193], [5.628, 8.219, 21.1], [2.984, 4.809, 21.377], [0.271, 3.203, 16.109], [5.972, 1.748, 23.992], [1.783, 3.557, 17.395], [9.81, 9.826, 17.777], [8.842, 2.968, 23.693], [7.12, 6.336, 21.794], [4.789, 4.471, 19.215], [8.23, 0.878, 22.263], [3.742, 2.788, 19.74], [4.514, 4.945, 22.886], [7.636, 7.662, 15.602], [3.418, 8.786, 13.474], [6.067, 9.05, 14.797], [4.477, 9.83, 18.572], [3.67, 3.022, 23.055], [7.17, 9.735, 19.626], [7.174, 6.572, 19.535], [4.54, 6.634, 18.73], [5.743, 6.774, 23.168], [2.924, 1.153, 21.463], [1.878, 6.472, 21.623], [9.679, 3.408, 19.849], [6.531, 0.609, 17.305], [6.202, 4.301, 23.672], [0.978, 3.067, 19.193], [0.124, 9.491, 15.765], [8.899, 6.502, 14.313], [3.298, 0.898, 19.159], [7.031, 2.815, 22.753], [3.014, 3.331, 15.602], [7.371, 4.979, 13.602], [2.642, 1.222, 13.714], [10.281, 6.897, 12.68], [8.65, 9.266, 15.078], [3.665, 5.876, 15.256], [3.906, 1.513, 11.223], [4.672, 1.061, 15.689], [6.385, 2.562, 16.238], [2.073, 9.89, 13.54], [10.097, 5.187, 15.573], [7.61, 1.429, 14.656], [10.362, 0.804, 14.988], [9.315, 2.18, 15.467], [1.225, 5.489, 16.87], [2.894, 1.364, 15.422], [2.54, 1.562, 17.492], [7.226, 10.434, 13.788], [8.425, 3.853, 14.999], [0.64, 8.599, 13.957], [8.214, 10.361, 12.298], [8.926, 4.735, 18.712]]}, "structure_after_r2SCAN": {"cell_angstrom": [10.5, 10.5, 29.0], "elements": "Si Si O O Si O Si O Si Si O O O O O O Si O O Si O O Si O O O O O Si O O O O Si O O Si Si O O Si O Si Si O O Si Si O O O O O O Si O O O O O O O Si O O Si O Si Si O O Si O O O O O O Hf O Hf O O O Hf O O O O O O O Hf O O Hf O O O Hf O Hf Hf Hf Hf O Hf O Hf Hf O Hf O O O O O Hf O O Hf Hf O O Hf Hf O O O O O O O O O Hf Hf O O O Hf O Hf Hf O Lu O Lu O O O O Lu Ti Lu O O Ti O Ti O Ti O O O O", "tags": "0101000011100001110111100100111111100110000111000101011000111001111011102221111221112111112212221111212212212112212121122121211112111222112111121111111111111111111111", "positions_angstrom": [[4.026, 0.804, 5.977], [8.806, 4.61, 10.302], [7.85, 9.579, 5.131], [5.904, 3.807, 14.563], [6.425, 9.243, 5.888], [7.815, 1.216, 8.345], [9.622, 6.257, 5.806], [5.628, 2.714, 8.624], [5.082, 7.906, 10.855], [2.807, 2.494, 10.566], [1.942, 5.725, 11.586], [0.784, 2.546, 5.286], [5.471, 4.987, 5.337], [0.204, 5.222, 5.106], [9.85, 6.064, 7.425], [5.621, 5.138, 9.576], [6.969, 2.137, 9.358], [1.929, 9.761, 9.192], [6.724, 6.075, 7.398], [6.664, 6.233, 9.009], [10.264, 4.519, 9.564], [3.524, 3.811, 9.958], [2.11, 4.418, 12.597], [9.876, 7.841, 5.459], [8.093, 5.905, 5.296], [6.137, 7.603, 9.661], [2.8, 4.302, 5.225], [1.184, 4.244, 7.299], [4.347, 4.275, 14.605], [6.47, 1.187, 10.545], [1.641, 6.219, 8.931], [2.02, 1.833, 9.317], [4.961, 9.523, 10.922], [4.715, 4.017, 8.898], [8.102, 5.894, 9.62], [3.598, 0.368, 7.51], [8.024, 10.09, 8.254], [2.207, 6.743, 10.335], [3.643, 4.297, 13.128], [4.524, 2.376, 5.821], [1.084, 0.961, 5.589], [5.212, 10.276, 5.504], [9.383, 9.387, 5.701], [8.877, 9.265, 11.1], [1.042, 4.89, 13.711], [2.065, 10.182, 11.833], [1.238, 4.073, 5.687], [2.177, 0.593, 8.299], [4.113, 4.438, 7.478], [5.416, 7.227, 12.288], [6.049, 7.687, 5.49], [3.683, 7.294, 10.271], [2.629, 0.649, 5.108], [8.089, 9.4, 9.696], [5.22, 0.556, 11.338], [6.734, 9.429, 7.491], [9.28, 9.691, 7.306], [1.032, 0.646, 7.177], [7.926, 3.289, 9.944], [1.822, 3.072, 11.728], [1.214, 7.925, 10.879], [10.432, 10.447, 5.008], [4.257, 4.004, 5.92], [2.635, 10.163, 15.679], [8.932, 4.806, 11.892], [9.106, 6.147, 18.621], [10.242, 10.091, 10.754], [0.467, 5.274, 8.319], [1.245, 9.555, 10.632], [9.143, 7.815, 11.684], [9.153, 1.706, 19.707], [6.55, 6.152, 5.804], [6.371, 9.642, 23.203], [8.837, 8.223, 21.861], [3.822, 9.766, 23.317], [6.543, 3.609, 17.973], [7.104, 8.316, 17.291], [1.116, 1.234, 21.331], [3.357, 6.558, 17.436], [0.844, 9.793, 23.36], [10.673, 1.219, 23.007], [10.183, 7.118, 19.272], [1.104, 8.133, 21.302], [3.838, 4.584, 17.922], [10.44, 4.556, 22.874], [9.002, 6.35, 17.012], [2.427, 9.973, 19.669], [4.523, 8.013, 16.35], [6.735, 6.446, 14.631], [1.028, 4.488, 21.2], [3.933, 6.423, 23.244], [8.861, 4.371, 21.69], [5.679, 9.718, 16.605], [1.437, 2.882, 23.153], [9.306, 6.249, 23.334], [7.593, 9.827, 21.634], [9.142, 1.774, 16.951], [5.662, 0.674, 12.892], [6.248, 4.85, 21.168], [6.336, 8.007, 19.113], [6.401, 1.167, 21.398], [1.198, 8.331, 19.014], [5.076, 8.105, 22.755], [2.766, 2.878, 21.628], [5.014, 7.438, 14.3], [3.589, 8.132, 21.341], [2.478, 9.829, 21.71], [1.793, 8.008, 17.145], [5.128, 0.919, 23.008], [8.775, 0.326, 18.354], [2.505, 6.79, 19.379], [10.498, 7.898, 22.912], [1.246, 6.308, 23.216], [6.293, 8.083, 21.139], [3.666, 4.67, 21.4], [0.769, 3.052, 16.034], [6.654, 1.609, 24.015], [2.298, 3.45, 17.32], [10.477, 9.757, 17.961], [9.524, 2.828, 23.716], [7.802, 6.197, 21.817], [5.349, 4.366, 19.22], [8.912, 0.739, 22.286], [4.306, 2.689, 19.818], [5.196, 4.806, 22.909], [8.1, 7.564, 15.624], [3.853, 8.904, 13.599], [6.542, 9.031, 14.786], [5.053, 9.7, 18.64], [4.352, 2.883, 23.078], [7.788, 9.587, 19.646], [7.783, 6.449, 19.568], [5.132, 6.49, 18.748], [6.425, 6.635, 23.191], [3.606, 1.014, 21.486], [2.56, 6.333, 21.646], [10.295, 3.268, 19.864], [7.018, 0.552, 17.378], [6.884, 4.162, 23.695], [1.52, 2.9, 19.098], [0.683, 9.367, 15.917], [9.315, 6.384, 14.37], [3.896, 0.803, 19.177], [7.713, 2.676, 22.776], [3.519, 3.235, 15.563], [7.76, 4.85, 13.67], [3.045, 1.194, 13.732], [10.656, 6.919, 12.769], [9.276, 9.066, 15.512], [4.087, 5.793, 15.175], [3.941, 1.479, 11.052], [5.298, 0.932, 15.571], [6.97, 2.474, 16.213], [2.424, 9.894, 13.6], [10.501, 5.052, 15.649], [8.05, 1.326, 14.552], [10.885, 0.61, 14.886], [9.85, 1.988, 15.348], [1.724, 5.366, 16.886], [3.498, 1.27, 15.408], [3.25, 1.498, 17.491], [7.132, 10.552, 13.696], [8.807, 3.718, 15.11], [1.116, 8.467, 14.086], [8.084, 10.043, 12.299], [9.534, 4.588, 18.717]]}, "run_times": ["melt and quench of 2 cells with the learned potential PET-MAD, 64 runs (166 atoms): 2,174 to 5,168 s each on 4 vCPUs (AMD EPYC, Intel Xeon).", "r²SCAN relaxation, 128 runs (166 atoms): 127 to 1,199 s each on 16 vCPUs (AMD EPYC, Intel Xeon).", "HSE06 single point, 3 runs (166 atoms): 508 to 997 s each on 16 vCPUs (AMD EPYC, Intel Xeon)."]}